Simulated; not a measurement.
{"formula": "NiPt(NH3)4(C2O4)2·4H2O", "space_group": "I222", "property": "orbital make-up of the electronic states", "method": {"name": "r²SCAN+U+rVV10 (U = 2.4 eV on Ni), with Löwdin's projections of the states", "program": "our DFT code", "known_error": "In our tests on eleven compounds of Cr to Ni, VASP's U, which acts on other orbitals than our DFT code's, gave the d states 1 to 9 points more of the valence edge, in one made the lowest empty state another band's, and moved the d states' centre up by up to 0.4 eV and the anion's p down by up to 0.6 in the five where those were compared, while another choice of orbitals often changes a share by 10 to 60% of itself."}, "notes": ["Our DFT code projects the states on free atoms' orbitals, made orthogonal by Löwdin's method, and our own script averages over energy, so counts and shares are approximate.", "A shell's centre is the mean energy of the middle 80% of its filled states, over all its element's atoms, and its marks are the means around their 10% and 90% points. Its count includes its share of the bonds, so a formally empty shell has one too.", "Energies are from the valence-band top, and states are counted down to −12 eV. A shell may have gaps between its marks, so its centre is a mean and needn't be a level. Weight in a distant band can pull a mark far out, and the centre too.", "The U lowers the filled states of the shell that it acts on and raises the empty ones, so these figures depend on its size.", "The shares of the highest filled and the lowest empty state are means over any states that are degenerate with them. Those within 0.3 eV can differ, since a flatter band nearby can outweigh that state.", "The rest of the states lies in shells that aren't named, such as most elements' outer s, or in no orbital, as between the atoms. Most metals' empty p shells aren't projected on, so their neighbours' counts and shares take in part of that weight.", "These states are calculated without spin–orbit coupling, which would split Pt 5d.", "The remaining notes are on the crystal's structure and ground state.", "In our tests on oxides of divalent Mn or Ni, the gap in r²SCAN with a U was mostly too narrow, by up to 1.8 eV.", "With spin–orbit coupling a gap in r²SCAN+U+rVV10 is usually too narrow, so it needn't be nearer the real one than the gap without.", "r²SCAN+U+rVV10 can choose the wrong magnetic order, or give one to a crystal that really has none."], "caution": "Some of these results are doubtful; see the notes after them.", "values": {"filled_shells": {"N 2p": {"electrons_per_atom": 4.3, "centre_eV": -6.07, "lower_mark_eV": -7.7, "upper_mark_eV": -3.0}, "H 1s": {"electrons_per_atom": 0.4, "centre_eV": -7.35, "lower_mark_eV": -8.7, "upper_mark_eV": -4.7}, "Ni 3d": {"electrons_per_atom": 8.2, "centre_eV": -2.3, "lower_mark_eV": -5.2, "upper_mark_eV": -0.8}, "Pt 5d": {"electrons_per_atom": 8.6, "centre_eV": -0.89, "lower_mark_eV": -5.6, "upper_mark_eV": -0.1}, "C 2p": {"electrons_per_atom": 1.9, "centre_eV": -6.8, "lower_mark_eV": -11.1, "upper_mark_eV": -3.2}, "O 2p": {"electrons_per_atom": 4.8, "centre_eV": -4.06, "lower_mark_eV": -8.1, "upper_mark_eV": -1.2}}, "shares_within_0.3_eV_of_the_valence_band_top_percent": {"Pt 5d": 63, "O 2p": 20, "Ni 3d": 5, "N 2p": 2, "H 1s": 1, "the rest": 8}, "shares_within_0.3_eV_of_the_conduction_band_bottom_percent": {"O 2p": 47, "C 2p": 46, "H 1s": 2, "N 2p": 1, "the rest": 5}, "shares_of_the_highest_filled_state_percent": {"Pt 5d": 70, "O 2p": 8, "Ni 3d": 3, "N 2p": 3, "the rest": 15}, "shares_of_the_lowest_empty_state_percent": {"C 2p": 45, "O 2p": 45, "H 1s": 3, "the rest": 6}, "other_spins_edge_below_the_valence_band_top_eV": 0.02, "other_spins_edge_above_the_conduction_band_bottom_eV": 0.0, "top_and_bottom_have_opposite_spins": true}, "structure": {"cell": {"a": 7.075, "b": 7.098, "c": 14.968}, "sites": [["N", "8k", 0.2081, 0.0018, 0.5954], ["H", "8k", 0.0038, 0.3898, 0.6881], ["H", "8k", 0.14, 0.4988, 0.4456], ["H", "8k", 0.1502, 0.0127, 0.6578], ["H", "8k", 0.2019, 0.3861, 0.0887], ["H", "8k", 0.2099, 0.3829, 0.9055], ["Ni", "2a", 0, 0, 0], ["Pt", "2c", 0, 0, 0.5], ["C", "8k", 0.0041, 0.1098, 0.8206], ["O", "4e", 0.283, 0, 0], ["O", "4j", 0, 0.5, 0.3516], ["O", "8k", 0.0025, 0.1896, 0.8965], ["O", "8k", 0.0121, 0.1883, 0.7468]], "relaxed_in": "r²SCAN+U+rVV10 (U = 2.4 eV on Ni)", "starting_structure": "a calculated one from the Open Quantum Materials Database"}, "ground_state": {"method": "r²SCAN+U+rVV10", "program": "our DFT code", "energy_above_hull_meV_per_atom": 47, "magnetic_order": "ferromagnetic", "kind_of_order_is_decided_in_this_method": false}, "notes_on_the_results": {"notes": ["What a shell has below the lowest energy that is counted, as in the 2s bands of N, O and F, is left out, so its count can be short. That limit may run through a band here, so the marks and centres of C 2p may depend on it.", "The remaining notes are on the crystal's structure and ground state.", "The magnetic order is undecided, since the lowest states are too close to rank with confidence. The spins lie 7.1 Å or more apart and hardly couple, so they would be paramagnetic at all but the lowest temperatures."]}, "run_times": {"this_property": ["Our DFT code, r²SCAN+U+rVV10 single point with density of states (42 atoms, 4×4×4 k-mesh, 9×9×9 k-mesh for the density of states, spin-polarised): 5.5 min on 16 vCPUs (Intel Xeon)."]}}